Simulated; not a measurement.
{"formula": "Ba(N3)Cl", "space_group": "P2_1/m", "property": "lattice thermal conductivity", "of": {"temperature_K": 300}, "method": {"name": "the phonons' Boltzmann equation with three-phonon, four-phonon and isotope scattering, and wave-like tunnelling between branches, on forces from r²SCAN", "program": "The DFT code, and phono3py 4.13, with our own scripts for the force constants, the four-phonon rates and the isotopes' scattering", "known_error": "In our test of r²SCAN near 300 K on 44 crystals that are bonded in three dimensions, it lay typically 13% above single crystals' measured values and 50% above polycrystals', and one in ten was off by a factor of 2. Our first tests had four-phonon rates from the quartic constants alone. With this record's method, on r²SCAN's or r²SCAN+rVV10's forces from the DFT code, 68 crystals' conductivities near 300 K lay a median of 12% above their measured values, and missed them by a factor of 1.3 on average. Most of those have no molecular ion."}, "notes": ["The crystal is taken as perfectly ordered, and any mixing of its elements on one kind of site, as in a solid solution, would usually lower the conductivity, and greatly if their masses differ widely.", "The conductivity is a mean over directions, for the perfect lattice as it is at 0 K, whether or not that survives to this temperature.", "The force constants were fitted to the forces in 142 randomly displaced supercells, with Born charges found by perturbation theory with r²SCAN.", "The strongest bonds set the cubic forces' share, which says little of a loosely held atom.", "The carriers' medians are weighted by the heat that each mode carries, and that of the free path needn't be the product of the other two. These medians follow whichever modes still carry the heat, so more scattering can raise them.", "Branches are counted from the lowest at each wavevector.", "The phonons' mesh has 1,001 wavevectors, and a listed mode's share of the heat is that of all its equivalent wavevectors together. The modes nearest Γ also stand for the longer waves that the mesh misses, so their shares, and those of the lowest frequencies, depend on the mesh.", "Tunnelling between branches is in the conductivity, and is left out of the shares of the heat and of the medians.", "Wavevectors q are in the reciprocal axes of the conventional cell.", "The remaining notes are on the crystal's structure and ground state.", "r²SCAN makes azides too stable beside N₂. So an azide can seem stable though the real one would release energy by giving off N₂.", "The gap in r²SCAN is typically 20 to 30% too narrow, by our tests."], "caution": "Some of these results are doubtful; see the notes after them.", "values": {"conductivity_W_per_m_K": 1.9, "conductivity_by_axis_W_per_m_K": {"a": 2.3, "b": 1.9, "c": 1.5}, "principal_conductivities_W_per_m_K": [1.4, 1.9, 2.4], "isotopically_pure_conductivity_W_per_m_K": 1.9, "conductivity_in_100_nm_grains_W_per_m_K": 1.5, "conductivity_by_axis_within_one_100_nm_grain_W_per_m_K": {"a": 1.9, "b": 1.6, "c": 1.2}, "frequency_below_which_heat_is_carried_in_100_nm_grains_cm-1": {"50%": 56, "90%": 142}, "percent_of_heat_by_the_lowest_three_branches_in_100_nm_grains": 63, "lattice_thermal_diffusivity_mm2_per_s": 1.2, "isochoric_heat_capacity_MJ_per_m3_K": 1.64, "heat_carriers": {"median_free_path_nm": 12, "median_speed_km_per_s": 2.1, "median_lifetime_ps": 5.4, "percent_of_heat_capacity_that_carries_half_the_heat": 1.7}, "frequency_below_which_heat_is_carried_cm-1": {"50%": 49, "90%": 126}, "percent_of_heat_by_frequency_cm-1": {"0 to 20": 10, "20 to 40": 31, "40 to 60": 22, "60 to 80": 15, "80 to 100": 8, "100 to 120": 4, "120 to 140": 2, "140 to 160": 3, "over 160": 5}, "percent_of_heat_by_branch": {"1": 25, "2": 20, "3": 25, "4": 7, "5": 9, "6": 3, "7 to 30": 11}, "modes_that_carry_the_most_heat": [{"branch": 3, "at": "q = (0, 1/13, 0)", "equivalent_wavevectors": 2, "frequency_cm-1": 22, "speed_km_per_s": 3.9, "lifetime_ps": 39, "percent_of_heat": 2.6}, {"branch": 3, "at": "q = (0, 0, 1/7)", "equivalent_wavevectors": 2, "frequency_cm-1": 23, "speed_km_per_s": 3.7, "lifetime_ps": 32, "percent_of_heat": 2.1}, {"branch": 3, "at": "q = (1/11, 0, 0)", "equivalent_wavevectors": 2, "frequency_cm-1": 26, "speed_km_per_s": 4.8, "lifetime_ps": 21, "percent_of_heat": 2.0}, {"branch": 3, "at": "q = (1/11, 0, −1/7)", "equivalent_wavevectors": 2, "frequency_cm-1": 33, "speed_km_per_s": 4.5, "lifetime_ps": 20, "percent_of_heat": 1.8}, {"branch": 3, "at": "q = (1/11, 1/13, 0)", "equivalent_wavevectors": 4, "frequency_cm-1": 35, "speed_km_per_s": 4.3, "lifetime_ps": 11, "percent_of_heat": 1.5}, {"branch": 1, "at": "q = (1/11, 0, 0)", "equivalent_wavevectors": 2, "frequency_cm-1": 11, "speed_km_per_s": 2.1, "lifetime_ps": 81, "percent_of_heat": 1.4}, {"branch": 3, "at": "q = (1/11, 1/13, −1/7)", "equivalent_wavevectors": 4, "frequency_cm-1": 40, "speed_km_per_s": 4.2, "lifetime_ps": 11, "percent_of_heat": 1.4}, {"branch": 1, "at": "q = (0, 1/13, 1/7)", "equivalent_wavevectors": 4, "frequency_cm-1": 16, "speed_km_per_s": 2.0, "lifetime_ps": 42, "percent_of_heat": 1.3}], "heat_capacity_weighted_anharmonic_linewidth_percent_of_frequency": 2.5, "cubic_forces_at_classical_thermal_displacements_percent_of_harmonic": 17, "four_phonon_percent_of_heat_carrying_phonons_scattering": 6, "tunnelling_percent_of_conductivity": 8}, "structure": {"cell": {"a": 5.6, "b": 4.519, "c": 7.838, "beta": 101.45}, "sites": [["Ba", "2e", 0.1842, 0.25, 0.2625], ["N", "2e", 0.1388, 0.25, 0.8788], ["N", "2e", 0.3457, 0.25, 0.8669], ["N", "2e", 0.5507, 0.25, 0.8572], ["Cl", "2e", 0.7373, 0.25, 0.4467]], "relaxed_in": "r²SCAN", "starting_structure": "a calculated one from the Materials Project"}, "ground_state": {"method": "r²SCAN", "program": "dft", "energy_above_hull_meV_per_atom": 20, "magnetic_order": "none"}, "notes_on_the_results": {"notes": ["The isotopes' scattering is by Tamura's formula, with each atom's density of modes from our own sum over 33,333 wavevectors, in place of phono3py's widths.", "The four-phonon rates are our own sum of the golden rule. Beside the quartic constants, their amplitude has the cubic ones in second order, which cancel much of the quartic term where stiff bonds swing.", "Resonances, which the three-phonon rates already count, are subtracted from the four-phonon ones, and a rate that then falls below zero is set to zero.", "The direction of the lowest principal value lies 8° from the normal to a and b.", "The conductivity would be 7% higher without four-phonon scattering, and 1% lower in the relaxation-time approximation.", "Our own correction for the longest sound waves, which phono3py's mesh samples poorly, gives 10% of the conductivity.", "The grains' walls are taken to scatter every phonon. The conductivity in grains includes 0.15 W/(m K) of tunnelling, which was calculated again with the walls' scattering added to the modes' widths. The values by axis within one grain include tunnelling.", "Tunnelling isn't calculated again for the mean values without four-phonon scattering and with one isotope of each element, but is held at 0.15 W/(m K).", "By the fitted force constants, the lowest optical mode at Γ is 63 cm⁻¹, moving the atoms mostly along a, with 84% of its kinetic energy on Ba and 11% on N; and the lowest mode of the waves that double the cell, at q = (0, 0, 1/2), is 34 cm⁻¹, moving the atoms mostly along a, with 72% of its kinetic energy on Ba and 20% on Cl. Under 40 cm⁻¹ the fit can be off by tens of cm⁻¹, and can hide a weak instability. A mode can be low because its atoms are heavy, so these shares needn't show which atom is held most loosely.", "A separate calculation of its harmonic spectrum, by frozen waves, found no imaginary mode at its own wavevectors."]}, "run_times": {"this_property": ["Drawing of randomly displaced supercells: 2 s on 4 vCPUs (Intel Xeon).", "r²SCAN single point, 104 runs: from 6 s (30 atoms, 6 k-points) to 20 s (40 atoms, 2×2×2 k-mesh) on 4 vCPUs (AMD EPYC), summing to 21 min.", "r²SCAN single point, 42 runs (50 atoms): from 5 s to 11 s (both of those: 2×2×2 k-mesh) on 16 vCPUs (AMD EPYC), summing to 5.5 min.", "r²SCAN DFPT permittivity and Born charges with their ground state (10 atoms, 48 k-points, further k-points of its own for the field's response): 10 s on 16 vCPUs (AMD EPYC).", "phono3py and our own script, phonon Boltzmann transport with three-phonon scattering and randomly sampled four-phonon processes, after a fit of force constants to given forces (10 atoms, 1,001 three-phonon q-points): 19 min on 16 vCPUs (AMD EPYC).", "Together these used 7.9 vCPU-hours."]}}